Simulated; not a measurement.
{"formula": "TlMnHfS3", "space_group": "Cmcm", "property": "band gap", "method": {"name": "HSE06, without phonons or spin–orbit coupling", "program": "dft", "known_error": "In our tests HSE06 left no gap in two magnets that are measured to have one of about 1 eV or more."}, "notes": ["The calculation keeps the crystal's symmetry, so it could miss a gap that needs orbitals or charges to order, or atoms to pair.", "The remaining notes are on the crystal's structure and ground state.", "Without a U, r²SCAN can turn an insulating sulfide or selenide with moments into a metal, as r²SCAN did GaV₄S₈ in our tests, though most such metals had no gap in HSE06 either.", "r²SCAN can give a metal moments that are too large, or that the real one lacks, and can choose the wrong order."], "caution": "The crystal's structure or ground state is in some doubt; see the notes after the results.", "structure": {"cell": {"a": 3.738, "b": 14.245, "c": 9.927}, "sites": [["Tl", "4c", 0, 0.2619, 0.25], ["Mn", "4c", 0, 0.5508, 0.25], ["Hf", "4a", 0, 0, 0], ["S", "4c", 0, 0.9467, 0.25], ["S", "8f", 0, 0.3771, 0.5392]], "relaxed_in": "r²SCAN", "starting_structure": "a calculated one from the Open Quantum Materials Database"}, "values": {"band_gap_eV": 0.0}, "ground_state": {"method": "r²SCAN", "program": "dft", "energy_above_hull_meV_per_atom": 70, "band_gap_eV": 0.0, "band_gap_with_spin_orbit_eV": 0.0, "magnetic_order": "antiferromagnetic", "kind_of_order_is_decided_in_this_method": false}, "notes_on_the_results": {"notes": ["The remaining notes are on the crystal's structure and ground state.", "The magnetic order is undecided, since the lowest states are too close to rank with confidence."]}, "run_times": {"this_property": ["HSE06 single point with band energies, 2 runs (24 atoms, 32 k-points, bands at 8 k-points, spin-polarised): 1.9 to 2.4 min each on 32 vCPUs (Intel Xeon).", "PBEsol+U single point, 2 runs (24 atoms, 6 k-points, spin-polarised): 13 to 18 s each on 4 vCPUs (Intel Xeon).", "PBEsol+U search for the lowest filling of the orbitals (24 atoms, 6 k-points, spin-polarised, light settings): 64 s on 4 vCPUs (Intel Xeon).", "Together these used 2.4 vCPU-hours."]}}